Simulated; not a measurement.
{"formula": "TiCrMnIr", "space_group": "F-43m", "property": "Bader charges", "method": {"name": "r²SCAN, with Bader's analysis of the density", "program": "our DFT code", "known_error": "In our tests on over 100 crystals, our DFT code's and VASP's mean charges of an element differed by 0.01 e in the median, and by about 0.3 e at most, in perchlorates, where our DFT code's match a calculation with all the electrons."}, "notes": ["A Bader charge is not an oxidation state: in a salt it's usually smaller, and in an alloy it also counts how the atoms share the space.", "Our own script averages the atoms' charges, and gives any maximum of the density on a bond between two like atoms of a non-metal or metalloid to those atoms.", "Electrons between the atoms, as in an electride, count as an atom's unless the density has a maximum there.", "The values leave out spin–orbit coupling.", "The remaining notes are on the crystal's structure and ground state.", "r²SCAN can give a metal moments that are too large, or that the real one lacks, and can choose the wrong order."], "values": {"mean_charges_e": {"Ti": 1.38, "Cr": 0.33, "Mn": 0.5, "Ir": -2.21}, "mean_basin_volumes_Å3": {"Ti": 9.5, "Cr": 12.7, "Mn": 11.5, "Ir": 23.5}}, "structure": {"cell": {"a": 6.115}, "sites": [["Ti", "4a", 0, 0, 0], ["Cr", "4c", 0.25, 0.25, 0.25], ["Mn", "4b", 0.5, 0.5, 0.5], ["Ir", "4d", 0.75, 0.75, 0.75]], "relaxed_in": "r²SCAN", "starting_structure": "a calculated one from the Alexandria database"}, "ground_state": {"method": "r²SCAN", "program": "our DFT code", "energy_above_hull_meV_per_atom": 0, "magnetic_order": "ferrimagnetic"}, "run_times": {"this_property": ["Our DFT code, r²SCAN single point with Bader charges (4 atoms, 15×15×15 k-mesh, spin-polarised): 75 s on 4 vCPUs (Intel Xeon)."]}}